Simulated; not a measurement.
{"formula": "Na2CoPdO4", "space_group": "P2/m", "property": "magnetic ground state among collinear orders", "method": {"name": "r²SCAN+U (U = 2.3 eV on Co)", "program": "dft", "known_error": "On oxides and halides with a U in our tests, it told rightly whether a magnet has a net moment or is an antiferromagnet in 158 of 184, missed measured ordered moments by 0.3 μB on average, and gave an order to 10 of 11 that really have none. Its competing phases and elements may have used any of our builds. Put on one zero, their energies agreed within 0.13 meV per atom in nine of ten, but about one magnetic run in fifty ended in another state."}, "notes": ["The moments are spins alone, and a site's is that within a sphere whose radius is about 0.4 of its atom's shortest bond.", "A label such as O1 counts that element's sites, in the structure's order."], "caution": "Some of these results are doubtful; see the notes after them.", "structure": {"cell": {"a": 5.462, "b": 2.959, "c": 5.556, "beta": 111.28}, "sites": [["Na", "1a", 0, 0, 0], ["Na", "1e", 0.5, 0.5, 0], ["Co", "1f", 0, 0.5, 0.5], ["Pd", "1g", 0.5, 0, 0.5], ["O", "2m", 0.2038, 0, 0.7082], ["O", "2n", 0.2461, 0.5, 0.3136]], "relaxed_in": "r²SCAN+U (U = 2.3 eV on Co)", "starting_structure": "a calculated one from the Alexandria database"}, "values": {"magnetic_order": "ferromagnetic", "kind_of_order_is_decided_in_this_method": true, "net_moment_μB_per_formula_unit": 1.0, "magnetisation_T": 0.14, "site_moments_μB": {"Pd": 0.51, "O1": 0.18, "O2": 0.03}, "list_of_orders": [{"order": "parallel spins", "energy_meV_per_magnetic_atom": 0}, {"order": "spins opposed in half of the Pd–Pd pairs at 2.96 Å, half at 5.46 Å and none at 5.56 Å", "energy_meV_per_magnetic_atom": 2.3}, {"order": "spins opposed in none of the Pd–Pd pairs at 2.96 Å, all at 5.46 Å and none at 5.56 Å", "energy_meV_per_magnetic_atom": 2.8}, {"order": "spins opposed in none of the Pd–Pd pairs at 2.96 Å, all at 5.46 Å and all at 5.56 Å", "energy_meV_per_magnetic_atom": 3.0}, {"order": "spins opposed in all of the Pd–Pd pairs at 2.96 Å, none at 5.46 Å and all at 5.56 Å", "energy_meV_per_magnetic_atom": 4.7}]}, "ground_state": {"method": "r²SCAN+U", "program": "dft", "energy_above_hull_meV_per_atom": 87}, "notes_on_the_results": {"notes": ["By their coarse meshes of k-points, the list's energies can be several meV off.", "This is the lowest state found from 16 collinear starts. The list's distances and energies, per Pd, are from rougher runs with fewer k-points, on the structure relaxed from parallel spins. With the two compared states relaxed and with the full k-points, the best other state of short period (spins opposed in none of the pairs at 2.96 Å, all at 5.46 Å and none at 5.56 Å) lies 1.7 meV per Pd higher. An order that turns over less often, as with two layers up and two down, or unevenly, as with one spin in four, lies closer to parallel spins, at +1.4 meV per Pd with the full k-points, but isn't counted as the best other state. The gap depends on the magnetic order: on the k-points of the final runs in r²SCAN+U, an order with opposed spins at +1.7 meV per Pd has a gap about 0.4 eV wider than the given order's. The list leaves out further states, from +4.8 up.", "A run that starts from free atoms' orbitals, with high parallel spins, ends instead in a metal with moments of 1.9 μB. That lies 85 meV per atom above the lowest state that a search of the orbitals finds, with both on a starting guess that a learned potential had relaxed and DFT hadn't.", "The crystal has moments on Pd, which has no U, and in our tests on such compounds the gap in r²SCAN+U was typically a third of HSE06's."]}}